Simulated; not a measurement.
{"formula": "NiRh2Ir", "space_group": "C2/m", "property": "magnetocrystalline anisotropy and orbital moments", "method": {"name": "r²SCAN with spin–orbit coupling, in the projected form, by second variation, summed by tetrahedra", "program": "dft", "known_error": "On 20 ferromagnetic metals in our tests, given their measured structures and orders, it had the measured easy direction for 16 and the anisotropy constant within a factor of two for 10, but another order can reverse its sign. r²SCAN has no unique form for spins that can tilt. On 60 random magnets with small cells, in the DFT code but with smearing, older PAW data and coarser k-meshes, the spin–orbit part in its multicollinear form, which we trust less, differed from the projected form's by a median of 21%, and had the other sign for 6. In the projected form, second variation came within 10% of self-consistent runs for 56 of the 58 of those that had both."}, "notes": ["With so heavy an element, second variation can be a third off a self-consistent result.", "The anisotropy is for 0 K, and includes the dipolar energy. We haven't tested the orbital moments against measurements.", "The remaining notes are on the crystal's structure and ground state.", "r²SCAN can give a metal moments that are too large, or that the real one lacks, and can choose the wrong order."], "values": {"anisotropy_constant_MJ_per_m3": 2.23, "anisotropy_energy_meV_per_magnetic_atom": 0.73, "easy_axis": "[−0.09 1 −0.61]", "hard_axis": "[0.62 1 0.45]", "direction_is_clear_of_the_k_point_error": true, "orbital_moments_μB": {"spins along [−0.09 1 −0.61]": {"Ni": 0.038, "Rh": 0.0}, "spins along [−0.23 1 0.66]": {"Ni": 0.035, "Rh": 0.005}}}, "structure": {"cell": {"a": 8.788, "b": 2.682, "c": 4.537, "beta": 100.33}, "sites": [["Ni", "2a", 0, 0, 0], ["Rh", "4i", 0.2504, 0, 0.7522], ["Ir", "2d", 0, 0.5, 0.5]], "relaxed_in": "r²SCAN", "starting_structure": "a calculated one from the Alexandria database"}, "ground_state": {"method": "r²SCAN", "program": "dft", "energy_above_hull_meV_per_atom": 30, "magnetic_order": "antiferromagnetic"}, "notes_on_the_results": {"notes": ["In the calculated order, spins are opposed in all of the Ni–Ni pairs at 2.68 Å. The real crystal's pattern can be another.", "Spin–orbit coupling is added to the collinear state by second variation. In r²SCAN the spin moments within atomic spheres are Ni ±0.69, Rh ±0.03 μB.", "The easiest direction is [−0.09 1 −0.61]. Spins along [−0.23 1 0.66] cost 0.73 meV per magnetic atom more, and along [0.62 1 0.45], the hardest, 0.96. The barrier between the first two is K = 2.23 MJ/m³, to within about 0.11 from the k-points and how they are summed. The order has less symmetry than the crystal, and this is for the domain whose spins are reversed by the shortest step along [110] and kept by that along [1 −1 0].", "In meV per magnetic atom, the energy along [−0.23 1 0.66] less that along [−0.09 1 −0.61] is made of +0.69 from spin–orbit coupling in second variation with smearing, +0.04 from removing the smearing and +0.00 from the dipolar fields between the atoms (without a sample's shape). Half the change in each element's spin–orbit energy is Ni +0.08, Rh −0.25, Ir +0.73. That splits what two elements cause together equally between them, and would add up to the first part if second order were exact.", "Orbital moments are means over a site's atoms, projected on orthogonalised (Löwdin) atomic orbitals, in second variation, and positive where parallel to the atom's spin.", "The dipolar part is summed over the spin density of the run without spin–orbit coupling. It leaves out each atom's field on itself, taking an atom to be all the points that lie nearest to it.", "In its projected form, r²SCAN sees the spin density only along the direction that is being tested, so a tilt of the spins away from that direction has no exchange field.", "The finest k-mesh has 3,072 points. The directions' energies are summed on it by tetrahedra, which have no smearing but converge more slowly with the k-mesh. The density, the spin and orbital moments and the elements' shares have a Gaussian smearing of 0.1 eV. The PAW data and the cutoff, of 627 eV, are the defaults of the DFT code."]}, "run_times": {"this_property": ["r²SCAN single point (8 atoms, 384 k-points, spin-polarised): 66 s on 8 vCPUs (Intel Xeon).", "NumPy and SciPy, dipolar sum over the spin density: 3 s on 8 vCPUs (Intel Xeon).", "r²SCAN single point with force-theorem magnetic anisotropy, continued from the converged state (8 atoms, 384 k-points, 3,072-point k-mesh for the non-self-consistent bands, spin-polarised): 10 min on 8 vCPUs (Intel Xeon).", "Together these used 90 vCPU-minutes."]}}